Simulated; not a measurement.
{"formula": "Ba2Mg2GeSi", "space_group": "P-6m2", "property": "effective masses", "method": {"name": "r²SCAN without spin–orbit coupling or phonons, as the bare bands' conductivity masses, averaged over each edge's carriers at 300 K", "program": "The DFT code and BoltzTraP2 26.3.1", "known_error": "In our tests against HSE06 with spin–orbit coupling, r²SCAN's mean masses were 8% off for the electrons of 12 semiconductors and 13% off for the holes of nine, which were mostly too light."}, "notes": ["A carrier's mass is the harmonic mean over directions.", "The distance to the next band is the least at one k-point, among the states within 0.1 eV of the edge.", "Spin–orbit coupling splits a degenerate valence top, and can make the holes' density-of-states mass lighter."], "caution": "The crystal's structure or ground state is in some doubt; see the notes after the results.", "values": {"electron_mass_mₑ": 0.24, "electron_masses_by_direction_mₑ": {"in the ab plane": 0.18, "along c": 0.92}, "electron_density_of_states_mass_mₑ": 0.84, "effective_density_of_conduction_states_at_300_K_per_cm3": 1.9e+19, "conduction_bottom_at": "M", "distance_to_the_next_conduction_band_eV": 0.05, "hole_mass_mₑ": 0.3, "hole_masses_by_direction_mₑ": {"in the ab plane": 0.23, "along c": 0.66}, "hole_density_of_states_mass_mₑ": 0.49, "effective_density_of_valence_states_at_300_K_per_cm3": 8.7e+18, "valence_top_at": "Γ", "distance_to_the_next_valence_band_eV": 0.0}, "structure": {"cell": {"a": 4.712, "c": 9.593}, "sites": [["Ba", "2g", 0, 0, 0.2493], ["Mg", "1c", "1/3", "2/3", 0], ["Mg", "1f", "2/3", "1/3", 0.5], ["Ge", "1d", "1/3", "2/3", 0.5], ["Si", "1e", "2/3", "1/3", 0]], "relaxed_in": "r²SCAN", "starting_structure": "a calculated one from the Open Quantum Materials Database"}, "ground_state": {"method": "r²SCAN", "program": "dft", "energy_above_hull_meV_per_atom": 91, "magnetic_order": "none"}, "notes_on_the_results": {"notes": ["Two bands meet at the valence top, to within 5 meV.", "The remaining notes are on the crystal's structure and ground state.", "Another structure of this formula, one from OQMD in space group P4mm, lies 91 meV per atom below the crystal.", "In r²SCAN, a gap as narrow as this crystal's is often half the real one, or less."]}, "run_times": {"this_property": ["r²SCAN single point with band energies, 3 runs (6 atoms, 196 k-points): from 9 s (bands at 36 k-points) to 12 s (bands at 200 k-points) on 4 vCPUs (AMD EPYC), summing to 31 s.", "r²SCAN single point with band energies, 3 runs (6 atoms, 196 k-points): from 8 s (bands at 210 k-points) to 10 s (bands at 320 k-points) on 16 vCPUs (AMD EPYC), summing to 27 s.", "BoltzTraP2, band interpolation and Boltzmann transport (6 atoms, 6 bands, 532 irreducible k-points): 43 s on 4 vCPUs (AMD EPYC).", "Together these used 12 vCPU-minutes."]}}